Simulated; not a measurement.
{"formula": "SnTeSe", "space_group": "Pmn2_1", "property": "relaxed structure and formation energy", "method": {"name": "r²SCAN+rVV10", "program": "dft", "known_error": "On layered crystals in our tests, it missed measured formation enthalpies by 0.08 eV per atom and volumes by 1.9% on average. Its competing phases and elements may have used any of our builds. Put on one zero, their energies agreed within 0.13 meV per atom in nine of ten, but about one magnetic run in fifty ended in another state."}, "notes": ["The values with spin–orbit coupling rest on a further run, with no atom moved. All the others leave it out.", "The hull is built from a list of measured and predicted phases of these elements, in the same method. Most of those were relaxed by a learned potential and then loosely by DFT, which in a few left the potential's cell as it was.", "The states at the Fermi level are averaged over about 0.1 eV.", "A label such as Sn1 counts that element's sites, in the structure's order.", "The formation energy is relative to grey Sn, trigonal Te and trigonal Se.", "Our list of phases has no other structure of this formula, so none was compared."], "caution": "Some of these results are doubtful; see the notes after them.", "values": {"formation_energy_eV_per_atom": -0.274, "energy_above_hull_meV_per_atom": 45, "cohesive_energy_eV_per_atom": 3.16, "band_gap_eV": 0.0, "states_at_fermi_level_per_eV_per_atom": 0.11, "unenhanced_sommerfeld_coefficient_mJ_per_K2_per_mol_of_atoms": 0.26, "density_g_per_cm3": 6.11, "volume_Å3_per_atom": 29.45, "magnetic_order": "none", "formation_energy_with_spin_orbit_eV_per_atom": -0.272, "band_gap_with_spin_orbit_eV": 0.0, "states_at_fermi_level_with_spin_orbit_per_eV_per_atom": 0.12, "dimensions_of_bonding": 2, "is_polar": true, "nearest_neighbours_Å": {"Sn–Se": 2.74, "Sn–Te": 2.91}, "neighbours": {"Sn1": "4 Se (2 at 2.76 and 2 at 2.77 Å) and 2 Te at 2.91 and 2.92 Å [SnSe₄Te₂ octahedron]", "Sn2": "2 Se at 2.74 and 2.75 Å and 4 Te at 2.92 Å [SnSe₂Te₄ octahedron, angles 86 to 94°]", "Te1": "3 Sn (1 at 2.91 and 2 at 2.92 Å)", "Te2": "3 Sn at 2.92 Å", "Se1": "3 Sn (1 at 2.75 and 2 at 2.76 Å)", "Se2": "3 Sn (1 at 2.74 and 2 at 2.77 Å)"}, "shortest_distances_of_other_pairs_Å": {"Sn–Sn": 3.97}, "lowest_mixture_of_other_formulas": [{"formula": "SnSe2", "space_group": "P-3m1", "share_of_atoms": 0.5, "formation_energy_eV_per_atom": -0.443, "structure_is_from": "the Materials Project"}, {"formula": "Sn3Te4", "space_group": "R-3m", "share_of_atoms": 0.389, "formation_energy_eV_per_atom": -0.252, "structure_is_from": "Alexandria"}, {"formula": "Te", "share_of_atoms": 0.111}], "energy_above_that_mixture_meV_per_atom": 45}, "structure": {"cell": {"a": 3.98, "b": 6.875, "c": 12.915}, "sites": [["Sn", "2a", 0, 0.0949, 0], ["Sn", "2a", 0, 0.4053, 0.4925], ["Te", "2a", 0, 0.4352, 0.134], ["Te", "2a", 0, 0.7685, 0.8554], ["Se", "2a", 0, 0.0794, 0.6157], ["Se", "2a", 0, 0.7416, 0.3788]], "relaxed_in": "r²SCAN+rVV10", "before_relaxation": {"source": "a calculated one from the Open Quantum Materials Database", "space_group": "Pmn2_1", "cell": {"a": 4.017, "b": 6.921, "c": 13.48}, "sites": [["Sn", "2a", 0, 0.0305, 0], ["Sn", "2a", 0, 0.4694, 0.4988], ["Te", "2a", 0, 0.3696, 0.1351], ["Te", "2a", 0, 0.6971, 0.863], ["Se", "2a", 0, 0.1357, 0.6149], ["Se", "2a", 0, 0.8037, 0.3843]]}}, "notes_on_the_results": {"notes": ["DFT reaches this structure both by itself and after a learned potential has taken the relaxation's first steps. No distortion of lower symmetry was looked for, except any that an order of spins or orbitals brings, so the crystal may be unstable against one.", "The crystal's relaxation moved far from the starting structure.", "Through its 2 Te and 4 Se, Sn1 shares edges with 6 Sn. Through its 4 Te and 2 Se, Sn2 shares edges with 6 Sn.", "The strongest bonds, judged by their lengths, form layers, and the shortest contact between those is Te–Te at 3.75 Å.", "No moments survive from a start with parallel spins.", "It has no gap, as the valence and conduction bands overlap, by at least 0.35 eV.", "With spin–orbit coupling it has no gap, as the valence and conduction bands overlap by at least 0.31 eV. Without it there is none, as they overlap by at least 0.35 eV. The two overlaps come from different k-points, so a change in them needn't all be the coupling's."]}, "run_times": {"relaxation_and_ground_state": ["The learned potential PET-MAD, first guess at the structure, which DFT may not use (12 atoms): 11 s on 4 vCPUs (Intel Xeon).", "r²SCAN+rVV10 single point, 3 runs (12 atoms): from 31 s (135 k-points, light settings) to 53 s (24 k-points, spin-polarised) on 4 vCPUs (Intel Xeon), summing to 2.2 min.", "r²SCAN+rVV10 single point (12 atoms, 135 k-points, spin-polarised, light settings): 27 s on 16 vCPUs (Intel Xeon).", "r²SCAN+rVV10 relaxation, 5 runs (12 atoms): from 12 s (48 k-points, 5 steps) to 46 s (112 k-points, 6 steps) on 16 vCPUs, summing to 2.4 min.", "r²SCAN+rVV10 single point with band energies, 4 runs (12 atoms, 150 k-points): from 18 s (bands at 17 k-points) to 1.7 min (bands at 409 k-points) on 16 vCPUs (Intel Xeon), summing to 3.1 min.", "r²SCAN+rVV10 single point with density of states (12 atoms, 64 k-points, 512-point k-mesh for the density of states): 39 s on 16 vCPUs (Intel Xeon).", "r²SCAN+rVV10+SOC single point with density of states (12 atoms, 64 k-points, 512-point k-mesh for the density of states): 2.1 min on 16 vCPUs (Intel Xeon).", "r²SCAN+rVV10+SOC single point with band energies (12 atoms, 64 k-points, bands at 16 k-points): 44 s on 16 vCPUs (Intel Xeon).", "Together these used 2.7 vCPU-hours."]}}